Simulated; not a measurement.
{"formula": "Ca2CuIn6Sn2", "space_group": "P4/mmm", "property": "electric field gradients and quadrupole couplings", "method": {"name": "r²SCAN", "program": "dft", "known_error": "In our tests on 74 crystals, 83 quadrupole couplings of various elements lay typically 10% from the measured ones, and within 25% four times in five, though small ones can be far off."}, "notes": ["The gradients are for atoms at rest. Vzz is the tensor's principal value of largest size. A coupling is the size of eQVzz/h, for the isotope's tabulated quadrupole moment Q (Stone, IAEA, INDC(NDS)-0833, 2021). A site's number counts its element's sites in the structure's order.", "Spin–orbit coupling is left out, which can move the gradients at and beside In and Sn. In our tests it moved some heavy elements' by next to nothing, and Bi's in Bi₂Se₃ by over half.", "The remaining notes are on the crystal's structure and ground state.", "r²SCAN puts grey tin, the reference for Sn, about 0.1 eV per atom too far below white tin, the metal (against the real difference in Mehl et al., arXiv:2010.07168). So a metal's formation energy can be about 0.1 eV too high for each Sn atom, as our fit to measured intermetallics also finds, with a wide scatter. That changes its energy above the hull only where elemental Sn is a competing phase."], "caution": "Some of these results are doubtful; see the notes after them.", "values": {"sites": {"Ca": {"Vzz_1e21_V_per_m2": 0.87, "asymmetry": 0.0, "isotope": "43Ca", "quadrupole_coupling_size_MHz": 0.855, "highest_NQR_line_MHz": 0.183}, "Cu": {"Vzz_1e21_V_per_m2": 0.3, "asymmetry": 0.0, "Vzz_axis": "along c", "isotope": "63Cu", "quadrupole_coupling_size_MHz": 1.59, "highest_NQR_line_MHz": 0.796}, "In1": {"Vzz_1e21_V_per_m2": 5.89, "asymmetry": 0.77, "isotope": "115In", "quadrupole_coupling_size_MHz": 110, "highest_NQR_line_MHz": 17.4}, "In2": {"Vzz_1e21_V_per_m2": 10.7, "asymmetry": 0.47, "isotope": "115In", "quadrupole_coupling_size_MHz": 200, "highest_NQR_line_MHz": 32.7}, "Sn": {"Vzz_1e21_V_per_m2": 18.1, "asymmetry": 0.0}}}, "structure": {"cell": {"a": 4.629, "c": 12.671}, "sites": [["Ca", "2g", 0, 0, 0.3073], ["Cu", "1a", 0, 0, 0], ["In", "2e", 0, 0.5, 0.5], ["In", "4i", 0, 0.5, 0.1191], ["Sn", "2h", 0.5, 0.5, 0.304]], "relaxed_in": "r²SCAN", "starting_structure": "a calculated one, made by putting other elements into a structure from the Materials Project or the Crystallography Open Database and relaxing it with the learned potential PET-OMat"}, "ground_state": {"method": "r²SCAN", "program": "dft", "energy_above_hull_meV_per_atom": 37, "magnetic_order": "none"}, "notes_on_the_results": {"notes": ["At Cu, a coarser mesh of k-points changes the gradient by 8%.", "By Löwdin's projections, Cu's d orbitals hold 9.73 electrons, and dxy + dx²−y² − (dxz + dyz)/2 − dz² is −0.01, with z along the axis of Vzz. These counts move charge from anions to cations, so they compare only between sites with like neighbours, and to about 0.03 electron. A positive imbalance makes Vzz more positive, but uneven p orbitals, which aren't counted, often outweigh it.", "At Ca, In1, In2 and Sn, a coarser mesh of k-points may change the gradient by up to a quarter, or by 0.04 × 10²¹ V/m² where it is small."]}, "run_times": {"this_property": ["r²SCAN single point with electric field gradients (11 atoms, 726 k-points): 13 s on 16 vCPUs (AMD EPYC).", "r²SCAN single point with electric field gradients (11 atoms, 324 k-points): 23 s on 4 vCPUs (AMD EPYC).", "r²SCAN single point (11 atoms, 324 k-points): 35 s on 4 vCPUs (AMD EPYC).", "Together these used 7.3 vCPU-minutes."]}}